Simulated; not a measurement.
{"series": "Core levels of the products of the adsorption of GaCl3 on Ru(0001)", "what_changes": "how the surface is ended", "about": "These values are gathered from the members' own records, and the series may have further members that aren't given here. A pair of members is compared in the methods that have both. The methods disagree on it if two put it in opposite orders, each by more than any stated margin, and it's otherwise too close to tell if one is within that margin. Signs are counted likewise. A percentage is null where the mean size is within the margin. Agreement between methods doesn't show that they're right.", "quantities": [{"quantity": "Ga 2p3/2 binding energy from the Fermi level, in eV", "methods_and_checks": ["Plane-wave PAW DFT in VASP 6.6.1, as the difference of total energies with and without a core hole, corrected on a surface for the hole's periodic images. Each functional takes the same structure, which r²SCAN+rVV10 in our DFT code relaxed, mostly from a learned potential's proposal. Each element's binding energies are tied to one measured line, so the functionals' agreement on their size shows little, and it's their changes between members that test them. The runs have a frozen core, and on our test molecules r²SCAN's 2p shifts of Al, Si, P and S were on average 6 to 7% larger than all-electron PySCF's, by up to 0.6 eV, and some metals' were off by as large a share or more. A small shift whose initial- and final-state parts nearly cancel can be off by a larger one. A member with unlike atoms of an element gives the sort that its note names. Unless the quantity names an element, that atom can be of another element from one member to the next, as the one that binds comes first. Outside metals each face has its own zero, its vacuum level, so a change of binding energy between faces includes that of their potentials, and spectra wouldn't show it as it stands. Members can differ in their site and coverage, and their own records have the known errors."], "members": [{"member": "bare Ru(0001)", "note": "2p3/2 of Ga in ClGa, bonded to Cl, and to 3 Ru of the surface; its sort is unchecked against measurements", "r²SCAN": 1116.38, "RPBE": 1116.39, "PBEsol": 1116.38}, {"member": "Ru(0001), with a quarter layer of O in hcp hollows (2×2)", "note": "2p3/2 of Ga in ClGa, bonded to Cl, and to 3 Ru of the surface; its sort is unchecked against measurements", "r²SCAN": 1116.72, "RPBE": 1116.7, "PBEsol": 1116.67}], "agreement": {"margin": 0.1, "all methods": {"on_each_member's_sign": {"agree": 2, "disagree": 0}, "on_each_pair's_order": {"agree": 1, "disagree": 0}}, "RPBE against r²SCAN": {"on_each_member's_sign": {"agree": 2, "disagree": 0}, "on_each_pair's_order": {"agree": 1, "disagree": 0}, "mean_difference": -0.005, "mean_absolute_difference_as_percent_of_the_mean_size": 0.0, "mean_absolute_difference_in_changes_between_members_as_percent_of_their_mean_size": 8.8}, "PBEsol against r²SCAN": {"on_each_member's_sign": {"agree": 2, "disagree": 0}, "on_each_pair's_order": {"agree": 1, "disagree": 0}, "mean_difference": -0.025, "mean_absolute_difference_as_percent_of_the_mean_size": 0.0, "mean_absolute_difference_in_changes_between_members_as_percent_of_their_mean_size": 14.7}}}, {"quantity": "Cl 2p3/2 binding energy from the Fermi level, in eV", "methods_and_checks": ["Plane-wave PAW DFT in VASP 6.6.1, as the difference of total energies with and without a core hole, corrected on a surface for the hole's periodic images. Each functional takes the same structure, which r²SCAN+rVV10 in our DFT code relaxed, mostly from a learned potential's proposal. Each element's binding energies are tied to one measured line, so the functionals' agreement on their size shows little, and it's their changes between members that test them. The runs have a frozen core, and on our test molecules r²SCAN's 2p shifts of Al, Si, P and S were on average 6 to 7% larger than all-electron PySCF's, by up to 0.6 eV, and some metals' were off by as large a share or more. A small shift whose initial- and final-state parts nearly cancel can be off by a larger one. A member with unlike atoms of an element gives the sort that its note names. Unless the quantity names an element, that atom can be of another element from one member to the next, as the one that binds comes first. Outside metals each face has its own zero, its vacuum level, so a change of binding energy between faces includes that of their potentials, and spectra wouldn't show it as it stands. Members can differ in their site and coverage, and their own records have the known errors."], "members": [{"member": "bare Ru(0001)", "note": "2p3/2 of Cl, bonded to 3 Ru of the surface; its sort is unchecked against measurements", "r²SCAN": 198.82, "RPBE": 198.91, "PBEsol": 198.96}, {"member": "Ru(0001), with a quarter layer of O in hcp hollows (2×2)", "note": "2p3/2 of Cl, bonded to 3 Ru of the surface; its sort is unchecked against measurements", "r²SCAN": 198.62, "RPBE": 198.7, "PBEsol": 198.76}], "agreement": {"margin": 0.1, "all methods": {"on_each_member's_sign": {"agree": 2, "disagree": 0}, "on_each_pair's_order": {"agree": 1, "disagree": 0}}, "RPBE against r²SCAN": {"on_each_member's_sign": {"agree": 2, "disagree": 0}, "on_each_pair's_order": {"agree": 1, "disagree": 0}, "mean_difference": 0.085, "mean_absolute_difference_as_percent_of_the_mean_size": 0.0, "mean_absolute_difference_in_changes_between_members_as_percent_of_their_mean_size": 5.0}, "PBEsol against r²SCAN": {"on_each_member's_sign": {"agree": 2, "disagree": 0}, "on_each_pair's_order": {"agree": 1, "disagree": 0}, "mean_difference": 0.14, "mean_absolute_difference_as_percent_of_the_mean_size": 0.1, "mean_absolute_difference_in_changes_between_members_as_percent_of_their_mean_size": 0.0}}}, {"quantity": "shift from the substrate's own line, of a surface atom that the species has changed, in eV", "methods_and_checks": ["Plane-wave PAW DFT in VASP 6.6.1, as the difference of total energies with and without a core hole, corrected on a surface for the hole's periodic images. Each functional takes the same structure, which r²SCAN+rVV10 in our DFT code relaxed, mostly from a learned potential's proposal. Each element's binding energies are tied to one measured line, so the functionals' agreement on their size shows little, and it's their changes between members that test them. The runs have a frozen core, and on our test molecules r²SCAN's 2p shifts of Al, Si, P and S were on average 6 to 7% larger than all-electron PySCF's, by up to 0.6 eV, and some metals' were off by as large a share or more. A small shift whose initial- and final-state parts nearly cancel can be off by a larger one. A member with unlike atoms of an element gives the sort that its note names. Unless the quantity names an element, that atom can be of another element from one member to the next, as the one that binds comes first. Outside metals each face has its own zero, its vacuum level, so a change of binding energy between faces includes that of their potentials, and spectra wouldn't show it as it stands. Members can differ in their site and coverage, and their own records have the known errors."], "members": [{"member": "bare Ru(0001)", "note": "3d5/2 of surface Ru bonded to 9 Ru, and to Cl of the species; its sort is unchecked against measurements", "r²SCAN": -0.25, "RPBE": -0.24, "PBEsol": -0.22}, {"member": "Ru(0001), with a quarter layer of O in hcp hollows (2×2)", "note": "3d5/2 of surface Ru bonded to 9 Ru, and to Ga of the species; its sort is unchecked against measurements", "r²SCAN": -0.59, "RPBE": -0.55, "PBEsol": -0.54}], "agreement": {"margin": 0.1, "all methods": {"on_each_member's_sign": {"agree": 2, "disagree": 0}, "on_each_pair's_order": {"agree": 1, "disagree": 0}}, "RPBE against r²SCAN": {"on_each_member's_sign": {"agree": 2, "disagree": 0}, "on_each_pair's_order": {"agree": 1, "disagree": 0}, "mean_difference": 0.025, "mean_absolute_difference_as_percent_of_the_mean_size": 6.0, "mean_absolute_difference_in_changes_between_members_as_percent_of_their_mean_size": 8.8}, "PBEsol against r²SCAN": {"on_each_member's_sign": {"agree": 2, "disagree": 0}, "on_each_pair's_order": {"agree": 1, "disagree": 0}, "mean_difference": 0.04, "mean_absolute_difference_as_percent_of_the_mean_size": 9.5, "mean_absolute_difference_in_changes_between_members_as_percent_of_their_mean_size": 5.9}}}]}